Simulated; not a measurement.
{"formula": "Ni9AlSi2", "space_group": "P4/mmm", "property": "magnetic moments under pressure", "method": {"name": "r²SCAN, from cells of slightly less and more volume with the shape and atoms relaxed, at 0 K", "program": "dft", "known_error": "In our tests of r²SCAN on three strongly magnetic metals, the net moment's fall with pressure was within 12% of the measured one in two of them, but three times too small in YFe₂, and in 29 crystals whose d ln m/d ln V was 1 or more, another meta-GGA found no magnetic order in half, and typically differed by a factor of two in the rest."}, "caution": "The crystal's structure or ground state is in some doubt; see the notes after the results.", "structure": {"cell": {"a": 3.485, "c": 10.455}, "sites": [["Ni", "1a", 0, 0, 0], ["Ni", "2e", 0, 0.5, 0.5], ["Ni", "2g", 0, 0, 0.3364], ["Ni", "4i", 0, 0.5, 0.172], ["Al", "1c", 0.5, 0.5, 0], ["Si", "2h", 0.5, 0.5, 0.3332]], "relaxed_in": "r²SCAN", "starting_structure": "a calculated one from the Alexandria database"}, "values": {"log_moment_slope_with_log_volume": 1.32, "hydrostatic_bulk_modulus_GPa": 226}, "ground_state": {"method": "r²SCAN", "program": "dft", "energy_above_hull_meV_per_atom": 1, "magnetic_order": "ferromagnetic", "kind_of_order_is_decided_in_this_method": false}, "notes_on_the_results": {"notes": ["With 2% less and more volume (steps of 0.02 in ln V), and the shape and atoms relaxed, in the same magnetic order, the pressure changes by +4.74 and −4.31 GPa, which is a bulk modulus of 226 GPa. Each 1% of volume changes a by 0.33% and c by 0.33%.", "The integral of the spin density's size, which is 0.19 μB per atom, changes by −2.54% when squeezed and by +2.73% when stretched, so d ln m/d ln V is 1.32. The net moment changes by −0.024 and +0.027 μB per formula unit.", "The remaining notes are on the crystal's structure and ground state.", "The magnetic order is undecided, since the lowest states are too close to rank with confidence. DFT often gives a metal weak moments that the real one lacks, so this one's may not be real."]}, "run_times": {"this_property": ["r²SCAN relaxation in a fixed cell, 7 runs (12 atoms, 726 k-points, spin-polarised): from 17 s to 34 s (both of those: 3 steps) on 16 vCPUs, summing to 2.8 min."]}}